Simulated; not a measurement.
{"formula": "V2Fe3Zn", "space_group": "P4/mmm", "property": "electric field gradients and quadrupole couplings", "method": {"name": "r²SCAN", "program": "dft", "known_error": "In our tests on 74 crystals, none a known magnet or with a U, 83 quadrupole couplings lay typically 10% from the measured ones, but small ones can be far off, and in four salts with nearly degenerate d orbitals Fe's Mössbauer splittings were mostly 1.6 to 3 times too large."}, "notes": ["The gradients are for atoms at rest. Vzz is the tensor's principal value of largest size. A coupling is the size of eQVzz/h, for the isotope's tabulated quadrupole moment Q (Stone, IAEA, INDC(NDS)-0833, 2021). A site's number counts its element's sites in the structure's order.", "The gradients are those of the magnetic state, whose order, uneven filling of the orbitals or slight distortion can give a site a gradient or an asymmetry that the structure's symmetry forbids. Where it makes a site's atoms differ, the largest is given. An NQR line leaves out the hyperfine field of that order, which would split it.", "The remaining notes are on the crystal's structure and ground state.", "r²SCAN puts the magnetic metals Cr, Fe and Co too low in energy beside many of their compounds, so one that has been made can seem unstable, most of all where that element is among its competing phases.", "r²SCAN can give a metal moments that are too large, or that the real one lacks, and can choose the wrong order."], "caution": "Some of these results are doubtful; see the notes after them.", "structure": {"cell": {"a": 2.98, "c": 8.419}, "sites": [["V", "2g", 0, 0, 0.1729], ["Fe", "1c", 0.5, 0.5, 0], ["Fe", "2h", 0.5, 0.5, 0.3274], ["Zn", "1b", 0, 0, 0.5]], "relaxed_in": "r²SCAN", "starting_structure": "a calculated one from the Alexandria database"}, "values": {"sites": {"V": {"Vzz_1e21_V_per_m2": 1.25, "asymmetry": 0.0, "Vzz_axis": "along c (towards a neighbouring Zn)", "isotope": "51V", "quadrupole_coupling_size_MHz": 1.57, "highest_NQR_line_MHz": 0.337}, "Fe1": {"Vzz_1e21_V_per_m2": 0.48, "asymmetry": 0.0}, "Fe2": {"Vzz_1e21_V_per_m2": 0.05, "asymmetry": 0.0}, "Zn": {"Vzz_1e21_V_per_m2": -1.67, "asymmetry": 0.0, "isotope": "67Zn", "quadrupole_coupling_size_MHz": 4.92, "highest_NQR_line_MHz": 1.47}}}, "ground_state": {"method": "r²SCAN", "program": "dft", "energy_above_hull_meV_per_atom": 113, "magnetic_order": "antiferromagnetic"}, "notes_on_the_results": {"notes": ["By Löwdin's projections, V's d orbitals hold 3.97 electrons, and dxy + dx²−y² − (dxz + dyz)/2 − dz² is +0.01, with z along the axis of Vzz. These counts move charge from anions to cations, so they compare only between sites with like neighbours, and to about 0.03 electron. A positive imbalance makes Vzz more positive, but uneven p orbitals, which aren't counted, often outweigh it.", "At Fe1, Fe2 and Zn, a coarser mesh of k-points may change the gradient by up to a quarter, or by 0.04 × 10²¹ V/m² where it is small."]}, "run_times": {"this_property": ["r²SCAN single point with electric field gradients, 2 runs (12 atoms, spin-polarised): 41 s (576 k-points) and 75 s (1,350 k-points) on 16 vCPUs (AMD EPYC).", "r²SCAN single point (12 atoms, 576 k-points, spin-polarised): 45 s on 16 vCPUs (AMD EPYC).", "Together these used 43 vCPU-minutes."]}}